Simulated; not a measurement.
{"formula": "SnGe2Se3", "space_group": "P3m1", "property": "band gap under pressure", "method": {"name": "r²SCAN+rVV10, from cells of slightly less and more volume with the shape and atoms relaxed, at 0 K", "program": "dft", "known_error": "In our tests of r²SCAN on nine mostly stiff crystals without moments, the gap's dE/d ln V was on average 1.0 eV from the measured one and its dE/dP 7 meV per GPa, though a soft crystal's error per GPa can be many times that."}, "notes": ["The slopes leave out spin–orbit coupling, which can change them."], "caution": "Some of these results are doubtful; see the notes after them.", "structure": {"cell": {"a": 4.005, "c": 10.487}, "sites": [["Sn", "1a", 0, 0, 0], ["Ge", "1b", "1/3", "2/3", 0.3425], ["Ge", "1c", "2/3", "1/3", 0.659], ["Se", "1a", 0, 0, 0.5326], ["Se", "1b", "1/3", "2/3", 0.8497], ["Se", "1c", "2/3", "1/3", 0.2155]], "relaxed_in": "r²SCAN+rVV10", "starting_structure": "a calculated one from the Open Quantum Materials Database"}, "values": {"gap_slope_with_pressure_meV_per_GPa": -14.0, "gap_slope_with_log_volume_eV": 0.46, "least_direct_gap_slope_with_log_volume_eV": 1.46, "hydrostatic_bulk_modulus_GPa": 33.0}, "ground_state": {"method": "r²SCAN+rVV10", "program": "dft", "energy_above_hull_meV_per_atom": 63, "band_gap_eV": 0.36, "band_gap_with_spin_orbit_eV": 0.27, "magnetic_order": "none"}, "notes_on_the_results": {"notes": ["With 1% less and more volume (steps of 0.01 in ln V), and the shape and atoms relaxed, the pressure changes by +0.34 and −0.32 GPa, which is a bulk modulus of 33.0 GPa. Each 1% of volume changes a by 0.10% and c by 0.80%.", "The r²SCAN+rVV10 gap changes by −4 meV when squeezed and by +6 meV when stretched, so dE/d ln V is 0.46 eV and dE/dP is −14.0 meV per GPa.", "The least direct gap changes by −15 meV when squeezed and by +14 meV when stretched, so its dE/d ln V is 1.46 eV and its dE/dP is −44.3 meV per GPa.", "A slope of under 1 eV in the volume is within the method's error, so even its sign is unsure.", "The remaining notes are on the crystal's structure and ground state.", "In r²SCAN+rVV10, a gap as narrow as this crystal's is often half the real one, or less."]}, "run_times": {"this_property": ["r²SCAN+rVV10 relaxation in a fixed cell, 7 runs (6 atoms, 243 k-points): from 8 s (1 step) to 22 s (5 steps) on 4 vCPUs (AMD EPYC), summing to 1.7 min.", "r²SCAN+rVV10 single point with band energies, 3 runs (6 atoms, 192 k-points): from 8 s to 9 s (both of those: bands at 37 k-points) on 4 vCPUs (AMD EPYC), summing to 26 s.", "Together these used 8.6 vCPU-minutes."]}}